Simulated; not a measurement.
{"formula": "Cd2TeSe", "space_group": "I-42d", "property": "large polarons", "method": {"name": "r²SCAN+rVV10, by Fröhlich's model and Feynman's solution of it, from the band masses, the Born charges and the vibrations at Γ, with the response to a field in r²SCAN", "program": "dft", "known_error": "In our tests on six simple semiconductors and halides, the electrons' coupling lay within 20% of the value that follows from measurements in five (listed by Devreese, arXiv:cond-mat/0004497) and was half of it in CuCl (whose measured phonon we took from memory), and holes, edges of d or f bands and compounds of Pb, Bi or Po weren't tested."}, "notes": ["Spin–orbit coupling is left out. Where an edge is made of the levels of Te or Se, other than s levels, it can change that carrier's mass severalfold, and the other values change with the mass.", "Masses are in electron masses, at the polar phonons' energy from each band edge, and α is the Fröhlich coupling. The model leaves out short-range forces, which can trap a carrier whatever its α.", "The remaining notes are on the crystal's structure and ground state.", "Without spin–orbit coupling, a narrow gap in r²SCAN+rVV10 of a compound of Sb, Te, Hg or Tl can be too wide as well as too narrow.", "With spin–orbit coupling a gap in r²SCAN+rVV10 is usually too narrow, so it needn't be nearer the real one than the gap without."], "caution": "Some of these results are doubtful; see the notes after them.", "structure": {"cell": {"a": 6.308, "c": 12.609}, "sites": [["Cd", "8d", 0.2721, 0.25, 0.125], ["Te", "4a", 0, 0, 0], ["Se", "4b", 0, 0, 0.5]], "relaxed_in": "r²SCAN+rVV10", "starting_structure": "a calculated one from the Alexandria database"}, "values": {"electron_frohlich_coupling": 0.325, "electron_polaron_binding_meV": 7.5, "electron_polaron_mass_m_e": 0.097, "hole_frohlich_coupling": 0.759, "hole_polaron_binding_meV": 18, "hole_polaron_mass_m_e": 0.61, "mean_longitudinal_polar_phonon_meV": 23}, "ground_state": {"method": "r²SCAN+rVV10", "program": "dft", "energy_above_hull_meV_per_atom": 7, "magnetic_order": "none"}, "notes_on_the_results": {"notes": ["ε∞ is 7.08 and ε₀ is 10.3, and 1/ε∞ − 1/ε₀, as a mean over directions, is 0.0445. The longitudinal polar modes that screen most lie between 19 and 24 meV.", "Electrons, at Γ: the conductivity mass is 0.091, and α uses ⟨√m⟩² = 0.089. Summed over the polar modes, α is 0.33, and with a mean phonon of 23 meV the length √(ħ/2mω) is 43.2 Å. The polaron is bound by 7.5 meV, and its mass is 0.097.", "Holes, at Γ: the conductivity mass is 0.53, and α uses ⟨√m⟩² = 0.49. Summed over the polar modes, α is 0.76, and with a mean phonon of 23 meV the length √(ħ/2mω) is 18.5 Å. The polaron is bound by 17.5 meV, and its mass is 0.61. With the band's anisotropy, the coupling adds to the polaron's mass, to first order, as α = 0.84 would in a round band. By direction and band, the masses run from about 0.091 to 0.83 or more, so one mass stands for them only roughly.", "Each band within 0.12 eV of an edge is calculated out to 0.4 Å⁻¹ from it, and interpolated smoothly between the calculated directions. The conductivity mass is from the carriers' mean squared speed in those bands, by Boltzmann's weights. Their kT is set to two fifths of the phonons' energy, so that a parabolic band's current would be carried at that energy.", "For the coupling and the range of masses, a band is taken as a parabola in each direction, which understates α and the polaron's mass where it flattens further out. Where it doesn't reach the phonons' energy, the parabola is fitted where it comes nearest to that, and is rough. In the coupling, a split-off band counts by its Boltzmann factor at 300 K, or is left out if it's over 0.04 eV away and flat in some direction. A polaron's mass is the conductivity mass times the factor that Feynman's whole solution gives for the ellipsoid that best fits its band.", "With so narrow a calculated gap, ε∞ and a light band's mass can be far off, and the polarons' values with them."]}, "run_times": {"this_property": ["r²SCAN+rVV10 finite-difference Γ-point phonons with their ground state (8 atoms, 5×5×5 k-mesh): 56 s on 16 vCPUs (AMD EPYC).", "r²SCAN DFPT permittivity and Born charges with their ground state (8 atoms, 5×5×5 k-mesh, 7×7×7 k-mesh for the density and further k-points of its own for the field's response): 1.8 min on 16 vCPUs (AMD EPYC).", "r²SCAN+rVV10 single point with band energies (8 atoms, 36 k-points, bands at 49 k-points): 22 s on 4 vCPUs (AMD EPYC).", "Together these used 45 vCPU-minutes."]}}